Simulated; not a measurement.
{"material": "amorphous SiO₂/largely crystalline HfO₂ with an oxide layer of 75% Al and 25% B", "family": "dipole layers between amorphous silica and largely crystalline hafnia", "design": {"dopant": "Al", "codopant": "B", "share": 25}, "added_cations_1e14_per_cm2": {"Al": 5.44, "B": 1.81}, "method": "Learned potentials made this structure. NEP89 quenched the two films, and PET-MAD relaxed them, and then, with every mass set to 25 u, melted the middle of the stack at 5000 K, held it at 3200 K for 4.5 ps, cooled it to 1400 K in 9 ps and then to 100 K, and relaxed it. r²SCAN at 500 eV (PAW, Γ point, dipole correction) then relaxed it for up to 12 steps, towards 0.12 eV/Å. Atoms tagged 0 stayed where the potentials put them, and those tagged 2 moved as one body. The undoped stacks' and crystalline oxides' values were calculated beforehand in the DFT code, with the same PAW files. A threshold shift is the vacuum step of a blank, which is the same stack with a layer of HfO₂, less this stack's.", "check_against_measurements": "This method missed its check: for six elements, differences between mean shifts were 0.32 V off, where 0.25 was allowed and predicting no change gives 0.44. That supports a large change's direction, and not its size. The other quantities are unchecked. Measured with Al alone, in other stacks: +40 mV for each 10¹⁴/cm² (Suarez-Segovia et al., IEEE Electron Device Letters), and +0.12 V for 0.56 nm of its oxide (Zheng et al., IEEE Transactions on Electron Devices, 2022). No measured shift was compared for B.", "limits": "There is no silicon channel, gate metal or fixed charge, and the layer was put at the interface by hand. The potentials have no explicit long-range electrostatics. PET-MAD's energies favour large dipoles more than r²SCAN's do, so it probably exaggerates differences between layers. The slab's free faces can set its gap. The melt's height is fixed by an assumed volume for each oxide, which the added thickness mostly repeats.", "note": "This is one small glass. Its step scatters from glass to glass by 0.6 to 1.2 V, depending on the layer, so only the mean of many is a prediction. A state's shares are as the DFT code divides it among the atoms, and another division would give other shares.", "zero_of_the_shifts": "The blank only adds HfO₂ to HfO₂, which should shift nothing, yet its vacuum step lies 0.26 ± 0.05 V from that of the stack with no layer, for an unknown cause. So the zero of these shifts is unsure by about that much, and those from the blank were mostly more negative than the measured ones.", "threshold_shift_of_all_cells_V": {"mean": 0.13, "standard_error": 0.077, "cells": 128, "mean_from_the_stack_with_no_layer": 0.394}, "r2SCAN": {"vacuum_step_hafnia_less_silica_eV": -2.696, "slab_gap_eV": 3.492, "highest_filled_state_shares": {"O": 0.96, "Si": 0.03, "Hf": 0.0, "Al": 0.01, "B": 0.0}, "lowest_empty_state_shares": {"O": 0.4, "Si": 0.0, "Hf": 0.6, "Al": 0.0, "B": 0.0}, "threshold_shift_V": 1.069, "largest_force_left_eV_per_angstrom": 0.11, "dopants": {"Al": {"effective_coordination_number": 4.31, "oxygen_bond_angstrom": 1.798, "share_of_its_oxygens_on_Si": 0.38, "share_of_its_oxygens_on_Hf": 0.57}, "B": {"effective_coordination_number": 2.95, "oxygen_bond_angstrom": 1.373, "share_of_its_oxygens_on_Si": 0.5, "share_of_its_oxygens_on_Hf": 0.33}}, "Si_O_Si_bridges": 42, "oxygens_on_one_Si": 12, "O_O_bonds": 0}, "structure_from_the_learned_potentials": {"cell_angstrom": [10.5, 10.5, 28.0], "elements": "O O O Si O Si Si Si O O O O O O Si O Si Si O O O O O O Si O Si O O Si Si Si O Si O O O Si Si O O O O O O O O Si O O O Si O Si O O O O O O Si O Si O Si O Si O Si O Si O O O O O O O Hf O O O O O O Hf Hf Hf O Hf O Hf O O Hf O O O O O O O O O O Hf O O Hf O O O O Hf O Hf Hf O O O O Hf O Hf O O Hf O O O Hf Hf O O Hf Hf Hf Hf O Hf Hf O O Hf Al B O Al O Al O O O O O B Al O Al O Al O O O", "tags": "10100011111111100111100011000101010111110011101110101110000000100111000011211211212212221111122212121121122211221111222221211221111121222221222111111111111111111111", "positions_angstrom": [[7.004, 3.396, 12.102], [4.009, 0.845, 5.633], [0.893, 0.814, 11.33], [4.506, 9.771, 5.748], [3.148, 3.468, 6.1], [2.521, 4.906, 6.697], [3.265, 5.142, 9.66], [8.899, 2.996, 9.128], [7.544, 1.091, 10.748], [7.449, 5.158, 13.971], [1.487, 4.178, 15.417], [10.41, 9.487, 13.703], [2.333, 6.327, 10.298], [6.768, 7.903, 14.211], [3.754, 10.375, 14.164], [4.399, 2.02, 7.993], [7.486, 9.611, 5.939], [3.916, 2.23, 9.588], [2.962, 0.452, 12.85], [3.157, 0.927, 10.131], [7.402, 9.263, 11.9], [7.993, 0.663, 5.798], [10.472, 0.589, 6.182], [8.596, 8.468, 5.525], [7.452, 9.99, 10.495], [6.77, 6.008, 11.431], [9.773, 7.464, 6.081], [3.448, 8.718, 5.036], [9.188, 4.302, 8.21], [2.381, 0.185, 11.338], [3.411, 1.947, 6.695], [6.529, 4.866, 12.586], [0.634, 7.739, 5.191], [10.389, 1.988, 11.834], [2.069, 1.305, 7.354], [2.451, 9.116, 10.879], [1.383, 7.486, 12.505], [9.512, 0.3, 14.086], [1.663, 7.692, 10.927], [7.386, 3.332, 9.553], [2.666, 6.396, 5.988], [0.243, 10.16, 8.578], [8.646, 9.269, 9.639], [2.974, 3.553, 9.923], [0.54, 3.0, 12.908], [9.349, 5.873, 6.008], [6.049, 9.854, 9.645], [0.28, 7.912, 13.608], [0.285, 7.906, 10.119], [8.902, 1.745, 8.076], [5.193, 2.362, 10.544], [9.834, 4.478, 6.722], [4.744, 5.459, 10.184], [6.758, 2.498, 10.773], [9.807, 2.725, 10.468], [1.863, 9.152, 6.877], [10.144, 7.732, 7.658], [6.03, 9.548, 5.166], [9.42, 3.087, 5.916], [0.948, 4.583, 6.87], [9.185, 1.55, 6.476], [3.348, 5.159, 8.054], [5.619, 6.794, 10.4], [7.209, 9.273, 7.502], [2.166, 7.961, 5.762], [3.917, 0.87, 15.458], [10.029, 8.755, 8.982], [7.871, 5.112, 16.922], [1.078, 0.036, 7.238], [4.611, 9.432, 7.345], [5.838, 8.989, 8.3], [5.655, 7.423, 8.688], [8.353, 0.772, 19.071], [1.054, 7.578, 15.06], [1.633, 4.276, 22.911], [5.98, 2.882, 17.189], [0.5, 7.85, 19.278], [4.072, 0.767, 22.961], [9.808, 0.798, 17.509], [8.274, 7.587, 18.71], [1.668, 2.529, 20.954], [10.331, 1.266, 15.195], [1.632, 0.776, 22.907], [6.884, 7.77, 22.912], [0.524, 0.766, 19.264], [5.509, 4.27, 21.438], [0.261, 4.273, 21.436], [8.177, 6.019, 22.536], [0.742, 4.266, 19.287], [7.45, 3.612, 15.648], [5.764, 7.869, 19.265], [9.786, 4.205, 17.451], [5.006, 4.83, 13.27], [4.074, 4.269, 22.962], [5.509, 0.768, 21.439], [9.322, 0.772, 22.964], [3.539, 2.792, 17.827], [1.67, 9.521, 20.953], [3.574, 9.565, 17.44], [9.325, 4.271, 22.961], [9.536, 6.964, 13.386], [0.18, 6.059, 17.425], [9.64, 2.524, 21.146], [2.857, 9.096, 14.707], [8.441, 2.395, 17.147], [8.176, 9.519, 22.537], [9.646, 9.524, 21.148], [4.392, 2.519, 21.148], [7.177, 9.5, 18.767], [5.89, 3.078, 14.573], [6.919, 6.021, 20.952], [9.644, 6.021, 21.142], [3.018, 7.656, 18.908], [4.37, 0.983, 17.404], [8.555, 9.661, 17.223], [1.652, 6.122, 18.883], [8.174, 2.521, 22.538], [4.394, 9.518, 21.145], [6.92, 9.515, 20.955], [6.884, 4.273, 22.908], [1.634, 7.77, 22.905], [7.196, 2.498, 18.836], [1.67, 6.018, 20.949], [9.799, 7.947, 17.389], [0.501, 2.52, 17.426], [4.394, 6.019, 21.145], [0.258, 0.774, 21.438], [5.81, 0.699, 18.972], [2.994, 5.184, 17.725], [5.704, 4.223, 19.298], [1.994, 9.508, 18.813], [1.844, 2.44, 18.889], [9.326, 7.769, 22.958], [8.593, 7.575, 15.832], [0.261, 7.77, 21.433], [5.512, 7.768, 21.438], [2.925, 6.018, 22.534], [2.924, 2.52, 22.537], [4.074, 7.768, 22.962], [7.082, 5.859, 18.761], [2.925, 9.517, 22.536], [6.918, 2.519, 20.955], [6.881, 0.77, 22.908], [4.563, 7.77, 17.548], [0.375, 3.058, 14.642], [2.375, 7.961, 15.205], [5.096, 7.872, 11.464], [7.405, 8.994, 15.572], [5.492, 5.937, 17.468], [6.025, 8.679, 12.754], [9.275, 1.193, 12.752], [9.444, 3.834, 15.379], [3.157, 7.04, 15.918], [6.143, 9.044, 16.926], [4.277, 4.461, 15.575], [4.997, 4.087, 14.443], [8.12, 6.762, 14.299], [3.013, 0.769, 19.029], [4.683, 4.224, 17.586], [8.426, 4.205, 19.098], [2.717, 5.227, 15.918], [8.125, 10.374, 14.782], [0.605, 9.569, 17.311], [5.17, 9.866, 13.673]]}, "structure_after_r2SCAN": {"cell_angstrom": [10.5, 10.5, 28.0], "elements": "O O O Si O Si Si Si O O O O O O Si O Si Si O O O O O O Si O Si O O Si Si Si O Si O O O Si Si O O O O O O O O Si O O O Si O Si O O O O O O Si O Si O Si O Si O Si O Si O O O O O O O Hf O O O O O O Hf Hf Hf O Hf O Hf O O Hf O O O O O O O O O O Hf O O Hf O O O O Hf O Hf Hf O O O O Hf O Hf O O Hf O O O Hf Hf O O Hf Hf Hf Hf O Hf Hf O O Hf Al B O Al O Al O O O O O B Al O Al O Al O O O", "tags": "10100011111111100111100011000101010111110011101110101110000000100111000011211211212212221111122212121121122211221111222221211221111121222221222111111111111111111111", "positions_angstrom": [[7.05, 3.362, 11.897], [4.009, 0.845, 5.633], [0.764, 0.67, 11.078], [4.506, 9.771, 5.748], [3.148, 3.468, 6.1], [2.521, 4.906, 6.697], [3.244, 5.061, 9.639], [8.829, 3.006, 9.07], [7.563, 1.073, 10.603], [7.319, 5.064, 13.74], [1.351, 4.057, 15.21], [10.236, 9.355, 13.329], [2.286, 6.226, 10.247], [6.657, 7.801, 13.965], [3.558, 10.282, 13.941], [4.399, 2.02, 7.993], [7.486, 9.611, 5.939], [3.879, 2.163, 9.555], [2.797, 0.38, 12.64], [3.093, 0.84, 9.981], [7.326, 9.284, 11.853], [7.993, 0.663, 5.798], [10.472, 0.589, 6.182], [8.596, 8.468, 5.525], [7.438, 9.972, 10.436], [6.788, 5.996, 11.243], [9.773, 7.464, 6.081], [3.448, 8.718, 5.036], [9.188, 4.302, 8.21], [2.27, 0.084, 11.127], [3.411, 1.947, 6.695], [6.474, 4.803, 12.315], [0.634, 7.739, 5.191], [10.379, 1.914, 11.623], [2.069, 1.305, 7.354], [2.418, 9.012, 10.728], [1.379, 7.376, 12.412], [9.418, 0.185, 13.784], [1.634, 7.595, 10.828], [7.27, 3.28, 9.382], [2.666, 6.396, 5.988], [0.243, 10.16, 8.578], [8.625, 9.226, 9.617], [2.947, 3.48, 9.905], [0.687, 2.826, 12.672], [9.349, 5.873, 6.008], [6.008, 9.849, 9.641], [0.128, 7.786, 13.343], [0.229, 7.854, 10.1], [8.902, 1.745, 8.076], [5.138, 2.235, 10.548], [9.834, 4.478, 6.722], [4.731, 5.386, 10.131], [6.71, 2.43, 10.622], [9.758, 2.774, 10.387], [1.863, 9.152, 6.877], [10.144, 7.732, 7.658], [6.03, 9.548, 5.166], [9.42, 3.087, 5.916], [0.948, 4.583, 6.87], [9.185, 1.55, 6.476], [3.348, 5.159, 8.054], [5.582, 6.748, 10.281], [7.209, 9.273, 7.502], [2.166, 7.961, 5.762], [3.692, 0.819, 15.19], [10.021, 8.749, 8.963], [7.854, 4.9, 16.491], [1.078, 0.036, 7.238], [4.611, 9.432, 7.345], [5.838, 8.989, 8.3], [5.655, 7.423, 8.688], [8.335, 0.603, 18.668], [0.814, 7.528, 14.868], [1.63, 4.102, 22.471], [5.934, 2.686, 16.775], [0.486, 7.692, 18.85], [4.069, 0.593, 22.521], [9.786, 0.632, 17.099], [8.26, 7.408, 18.278], [1.665, 2.355, 20.514], [10.324, 1.05, 14.9], [1.629, 0.602, 22.467], [6.882, 7.596, 22.472], [0.511, 0.601, 18.851], [5.507, 4.096, 20.998], [0.259, 4.098, 20.995], [8.175, 5.845, 22.095], [0.743, 4.097, 18.856], [7.395, 3.401, 15.218], [5.735, 7.692, 18.845], [9.779, 4.043, 16.956], [4.929, 4.71, 12.918], [4.072, 4.095, 22.522], [5.506, 0.594, 20.998], [9.32, 0.598, 22.523], [3.516, 2.673, 17.479], [1.667, 9.346, 20.513], [3.588, 9.405, 17.071], [9.323, 4.097, 22.521], [9.422, 6.816, 13.03], [0.138, 5.895, 17.033], [9.638, 2.35, 20.705], [2.618, 9.03, 14.464], [8.403, 2.209, 16.726], [8.173, 9.345, 22.097], [9.643, 9.35, 20.708], [4.39, 2.345, 20.708], [7.173, 9.323, 18.368], [5.785, 2.904, 14.185], [6.917, 5.847, 20.512], [9.641, 5.847, 20.702], [2.992, 7.493, 18.494], [4.351, 0.857, 17.058], [8.548, 9.484, 16.83], [1.623, 5.958, 18.459], [8.172, 2.347, 22.098], [4.392, 9.344, 20.705], [6.918, 9.341, 20.514], [6.882, 4.099, 22.468], [1.631, 7.596, 22.465], [7.193, 2.331, 18.408], [1.668, 5.844, 20.509], [9.822, 7.791, 16.944], [0.462, 2.34, 17.007], [4.392, 5.844, 20.705], [0.256, 0.6, 20.998], [5.797, 0.544, 18.619], [3.013, 5.07, 17.337], [5.696, 4.066, 18.858], [1.988, 9.352, 18.39], [1.805, 2.283, 18.46], [9.323, 7.595, 22.518], [8.535, 7.432, 15.462], [0.259, 7.596, 20.993], [5.51, 7.594, 20.998], [2.923, 5.844, 22.094], [2.922, 2.346, 22.096], [4.072, 7.594, 22.522], [7.094, 5.682, 18.3], [2.923, 9.343, 22.096], [6.915, 2.345, 20.515], [6.879, 0.595, 22.468], [4.535, 7.603, 17.149], [0.386, 2.841, 14.367], [2.178, 7.865, 14.917], [5.008, 7.793, 11.345], [7.376, 8.883, 15.266], [5.492, 5.776, 17.013], [5.903, 8.646, 12.583], [9.218, 1.201, 12.552], [9.387, 3.598, 14.927], [3.0, 6.907, 15.52], [6.11, 8.936, 16.577], [4.176, 4.29, 15.182], [4.906, 3.922, 14.055], [8.003, 6.659, 13.956], [2.99, 0.62, 18.622], [4.664, 4.073, 17.177], [8.426, 4.033, 18.668], [2.653, 5.088, 15.553], [8.024, 10.317, 14.497], [0.603, 9.424, 16.907], [4.986, 9.753, 13.526]]}, "run_times": ["melt and quench of 2 cells with the learned potential PET-MAD, 64 runs (164 atoms): 2,180 to 7,327 s each on 4 vCPUs (AMD EPYC, Intel Xeon).", "r²SCAN relaxation, 128 runs (164 atoms): 112 to 1,046 s each on 16 vCPUs (AMD EPYC, Intel Xeon).", "HSE06 single point, 4 runs (164 atoms): 366 to 703 s each on 16 vCPUs (AMD EPYC)."]}